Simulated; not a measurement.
{"formula": "SrCd2Br6·8H2O", "space_group": "P2_12_12", "property": "relaxed structure and formation energy", "method": {"name": "r²SCAN+rVV10", "program": "dft", "known_error": "On molecular and organic crystals with hydrogen in our tests, none with a Hubbard U, it put 14 formation energies 0.1 eV per atom below their measured enthalpies, and made volumes 5% too small, on average. Its competing phases and elements may have used any of our builds. Put on one zero, their energies agreed within 0.13 meV per atom in nine of ten, but about one magnetic run in fifty ended in another state."}, "notes": ["The hull is built from a list of measured and predicted phases of these elements, in the same method. Most of those were relaxed by a learned potential and then loosely by DFT, which in a few left the potential's cell as it was.", "The formation energy leaves out zero-point energy, which matters with so much hydrogen.", "A label such as O1 counts that element's sites, in the structure's order.", "The gap in r²SCAN+rVV10 is typically 20 to 30% too narrow, by our tests."], "structure": {"cell": {"a": 4.09, "b": 24.38, "c": 8.687}, "sites": [["Sr", "2a", 0, 0, 0.1904], ["Cd", "4c", -0.0163, 0.6967, 0.3562], ["O", "2a", 0, 0, 0.484], ["O", "2b", 0, 0.5, 0.01], ["O", "4c", -0.0039, 0.4387, 0.7048], ["O", "4c", 0.0129, 0.0887, 1.0159], ["O", "4c", 0.0016, 0.649, 0.8825], ["H", "4c", 0.0983, 0.973, 0.5524], ["H", "4c", -0.0328, 0.4357, 0.5939], ["H", "4c", 0.0213, 0.9102, 0.9052], ["H", "4c", -0.0011, 0.4007, 0.7445], ["H", "4c", 0.2037, 0.3609, 0.933], ["H", "4c", -0.0194, 0.4689, 0.08], ["H", "4c", 0.0053, 0.6887, 0.8699], ["H", "4c", 0.1932, 0.115, 1.037], ["Br", "4c", -0.032, 0.5854, 0.3089], ["Br", "4c", -0.0192, 0.8124, 0.4215], ["Br", "4c", -0.0143, 0.7848, 0.847]], "relaxed_in": "r²SCAN+rVV10", "before_relaxation": {"source": "a measured one from the Crystallography Open Database", "space_group": "P2_12_12", "cell": {"a": 4.083, "b": 25.247, "c": 8.764}, "sites": [["Sr", "2a", 0, 0, 0.1658], ["Cd", "4c", 0.0427, 0.6933, 0.363], ["O", "2a", 0, 0, 0.4592], ["O", "2b", 0, 0.5, 0.0358], ["O", "4c", 0.0021, 0.439, 0.7322], ["O", "4c", 0.0054, 0.0845, 0.997], ["O", "4c", 0.0404, 0.6538, 0.8864], ["H", "4c", 0.0052, 0.9724, 0.5247], ["H", "4c", 0.0671, 0.4333, 0.6338], ["H", "4c", 0.0699, 0.9099, 0.9001], ["H", "4c", 0.1059, 0.4146, 0.7899], ["H", "4c", 0.1127, 0.3228, 0.8452], ["H", "4c", 0.1156, 0.4813, 0.1064], ["H", "4c", 0.1962, 0.6758, 0.9362], ["H", "4c", 0.2265, 0.0846, 0.9905], ["Br", "4c", 0.0106, 0.5874, 0.3376], ["Br", "4c", 0.0291, 0.8076, 0.4162], ["Br", "4c", 0.0489, 0.7887, 0.8392]]}}, "values": {"formation_energy_eV_per_atom": -1.209, "energy_above_hull_meV_per_atom": 0, "cohesive_energy_eV_per_atom": 3.44, "band_gap_eV": 3.68, "gap_is_direct": false, "least_direct_gap_eV": 3.75, "density_g_per_cm3": 3.59, "volume_Å3_per_atom": 13.12, "magnetic_order": "none", "dimensions_of_bonding": 1, "is_polar": false, "nearest_neighbours_Å": {"O–H": 0.97, "H–Br": 2.35, "Sr–O": 2.55, "Cd–Br": 2.73}, "neighbours": {"Sr": "9 O at 2.55 to 2.70 Å", "Cd": "6 Br at 2.73 to 2.88 Å [CdBr₆ octahedron, angles 85 to 97°]", "O1 and O4": "2 H at 0.97 to 0.99 Å (105 to 106° apart) and 1 Sr at 2.55 to 2.64 Å", "O2 and O3": "2 H at 0.97 to 0.99 Å (103 to 106° apart) and 2 Sr at 2.68 to 2.70 Å (Sr–O–Sr 99°)", "O5": "2 H at 0.97 and 0.98 Å (108° apart)", "H1, H6 and H7": "1 O at 0.97 to 0.98 Å, facing 1 Br at 2.35 to 2.40 Å (O–H···Br 160 to 177°)", "H2 and H3": "1 O at 0.97 Å, facing 1 Br at 2.54 to 2.61 Å (O–H···Br 144 to 165°)", "H4 and H8": "1 O at 0.99 Å, facing 1 O at 1.65 to 1.70 Å (O–H···O 156 to 164°)", "H5": "1 O at 0.98 Å, facing 1 O at 1.82 Å (O–H···O 151°)", "Br1": "2 H at 2.40 Å (bonded to other atoms) and 1 Cd at 2.75 Å", "Br2": "3 Cd (1 at 2.81, 1 at 2.83 and 1 at 2.88 Å)", "Br3": "1 H at 2.35 Å (bonded to another atom) and 2 Cd at 2.73 and 2.75 Å (Cd–Br–Cd 97°)"}, "lowest_mixture_of_other_formulas": [{"formula": "SrBr2·6H2O", "space_group": "P321", "share_of_atoms": 0.636, "formation_energy_eV_per_atom": -1.285}, {"formula": "CdBr2", "space_group": "P6_3mc", "share_of_atoms": 0.182, "formation_energy_eV_per_atom": -1.048, "structure_is_from": "the Materials Project"}, {"formula": "H2O", "space_group": "R-3", "share_of_atoms": 0.182, "formation_energy_eV_per_atom": -1.067, "structure_is_from": "the Materials Project"}], "energy_above_that_mixture_meV_per_atom": -7}, "measured": ["The calculation began from the structure of COD 2013203 (Yahyaoui et al., Acta Crystallographica C, 2003, doi:10.1107/S0108270103002221).", "Measured: volume 13.69 Å³/atom (293 K, diffraction)."], "notes_on_the_results": {"notes": ["DFT reaches this structure both by itself and after a learned potential has taken the relaxation's first steps. No distortion of lower symmetry was looked for, except any that an order of spins or orbitals brings, so the crystal may be unstable against one.", "Through its 9 O, Sr shares faces with 2 Sr. Through its 6 Br, Cd shares edges with 4 Cd.", "The strongest bonds, judged by their lengths, form chains and separate H₂O groups, and the shortest contact between those is O–H at 1.65 Å. Between atoms other than H it is O–O at 2.62 Å.", "The formation energy is relative to fcc Sr (ferromagnetic in r²SCAN+rVV10, unlike the real metal; the moments lower that metal by about 8 meV per Sr atom), hcp Cd, O₂ molecules, H₂ molecules and solid Br₂.", "No moments survive from a start with parallel spins.", "The band gap is indirect, from the zone-boundary point k = (0, 0, 0.5) to Γ. The least direct gap lies at Γ. Here k is in the reciprocal axes of the conventional cell."]}, "run_times": {"relaxation_and_ground_state": ["The learned potential PET-MAD, first guess at the structure, which DFT may not use (66 atoms): 31 s on 4 vCPUs (Intel Xeon).", "r²SCAN+rVV10 single point, 2 runs (66 atoms, 18 k-points, spin-polarised): 33 to 36 s each on 16 vCPUs (AMD EPYC).", "r²SCAN+rVV10 relaxation, 3 runs (66 atoms): from 48 s (56 k-points, 2 steps) to 71 s (18 k-points, 9 steps) on 16 vCPUs (AMD EPYC), summing to 3.1 min.", "r²SCAN+rVV10 single point with band energies, 2 runs (66 atoms, 18 k-points): 39 s (bands at 16 k-points) and 61 s (bands at 37 k-points) on 16 vCPUs (AMD EPYC).", "Together these used 98 vCPU-minutes."]}}